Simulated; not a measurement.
{"formula": "LiCa3P2H", "space_group": "Pnma", "property": "refractive index and optical absorption", "method": {"name": "r²SCAN by independent particles, moved to HSE06's gap, without excitons, local fields, phonons or spin–orbit coupling", "program": "dft", "known_error": "In our tests on 54 crystals with direct gaps over 1.2 eV, it missed the refractive index measured below the gap by 3% on average, while Abbe numbers were about a quarter too high, and absorption near the edge was often only half the measured."}, "notes": ["The onsets share the error of HSE06's gap. In our tests on 150 semiconductors to which it gave 1 to 4 eV, HSE06 missed the measured gap by 0.3 eV on average, and was up to about 1 eV too narrow in ionic ones.", "The remaining notes are on the crystal's structure and ground state.", "The gap in r²SCAN is typically 20 to 30% too narrow, by our tests."], "structure": {"cell": {"a": 11.145, "b": 4.163, "c": 11.678}, "sites": [["Li", "4c", 0.1325, 0.25, 0.1401], ["Ca", "4c", 0.0611, 0.25, 0.3792], ["Ca", "4c", 0.206, 0.25, 0.7015], ["Ca", "4c", 0.3666, 0.25, 0.4395], ["P", "4c", 0.3159, 0.25, 0.0151], ["P", "4c", 0.4794, 0.25, 0.675], ["H", "4c", 0.2396, 0.25, 0.2793]], "relaxed_in": "r²SCAN", "starting_structure": "a guess, made by putting other elements into another crystal's structure, and relaxing or resizing it with learned potentials"}, "values": {"refractive_index_at_long_wavelengths": 2.58, "electronic_permittivity": 6.63, "refractive_index_at_589_nm": 2.87, "refractive_index_at_589_nm_by_polarisation": {"along a": 2.82, "along b": 2.88, "along c": 2.9}, "birefringence_at_long_wavelengths": 0.038, "birefringence_at_589_nm": 0.076, "abbe_number": null, "onset_of_direct_absorption_at_1_per_μm_eV": 2.62, "onset_above_band_gap_eV": 0.27, "onset_of_direct_absorption_at_10_per_μm_eV": 2.94, "direct_absorption_at_589_nm_per_μm": 0, "efficiency_of_an_ideal_solar_cell_0.5_μm_thick_by_direct_absorption_percent": 9.5}, "ground_state": {"method": "r²SCAN", "program": "dft", "energy_above_hull_meV_per_atom": 0, "magnetic_order": "none"}, "notes_on_the_results": {"notes": ["Every transition is moved up by 0.42 eV, which makes the least direct gap 2.50 eV, as in HSE06. The band gap in HSE06 is 2.35 eV, and without phonons nothing is absorbed between the two.", "The transition across r²SCAN's least direct gap, at Γ, is forbidden or nearly so: its Kane energy 2|p|²/m is under 0.01 eV. The first transition at that point whose mean Kane energy is 1 eV or more lies 0.25 eV higher.", "Some polarisation reaches 1 per μm at 2.57 eV, and at 2.90 eV all of them do, a spread of 0.34 eV. By axis, it is first reached at 2.90 eV along a, 2.57 eV along b and 2.76 eV along c.", "Up to 10 eV, the mean ε₂, smoothed by 0.1 eV, has a peak of 11 at 3.8 eV.", "The mean index rises by 0.3522 from 656 to 486 nm, for an Abbe number of 5.3, which doesn't count, since the crystal absorbs at or near those wavelengths.", "Sunlight (AM1.5G) offers 8.2 mA/cm² above the band gap of 2.35 eV, of which a film 500 nm thick on a mirror, with no reflection at its front, absorbs 5.0 by direct transitions. With only the radiative loss of a perfect absorber with that gap, a film's efficiency would be 9.5%."]}, "run_times": {"this_property": ["HSE06 single point with band energies (28 atoms, 24 k-points, bands at 6 k-points): 18 s on 32 vCPUs (AMD EPYC).", "r²SCAN single point with independent-particle optics (28 atoms, 32 k-points, 253 bands, k·p interpolation between the k-points): 2.8 min on 4 vCPUs (Intel Xeon).", "r²SCAN single point with independent-particle optics (28 atoms, 32 k-points, 1 k-point for the optics, 104 empty bands): 56 s on 4 vCPUs (Intel Xeon).", "Together these used 25 vCPU-minutes."]}}